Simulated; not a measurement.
{"formula": "FrAmBr6", "space_group": "R-3m", "property": "Bader charges", "method": {"name": "r²SCAN+rVV10, with Bader's analysis of the density", "program": "our DFT code", "known_error": "In our tests on over 100 crystals, our DFT code's and VASP's mean charges of an element differed by 0.01 e in the median, and by about 0.3 e at most, in perchlorates, where our DFT code's match a calculation with all the electrons."}, "notes": ["A Bader charge is not an oxidation state: in a salt it's usually smaller, and in an alloy it also counts how the atoms share the space.", "Our own script averages the atoms' charges, and gives any maximum of the density on a bond between two like atoms of a non-metal or metalloid to those atoms.", "The values leave out spin–orbit coupling.", "The remaining notes are on the crystal's structure and ground state.", "Nearly all the compounds of Am and Fr from which the hull is built are copies of like elements' compounds, so a missing competing phase is likelier than usual.", "A partly filled 5f shell has several states in r²SCAN, and a calculation can end in one that is up to 0.1 eV per atom above the lowest, with another gap and another ranking of the magnetic orders. In our tests against measurement, r²SCAN bound trivalent americium too weakly, by about 0.8 eV for each Am atom, and tetravalent by 0.4. So it can make americium divalent where it really isn't.", "The ground state's moments on americium are the spins alone, without the orbital moments that spin–orbit coupling brings. In trivalent americium, the usual kind, the orbital moment cancels the spin, so americium may really have no moment.", "r²SCAN puts the filled 5f levels of americium too high and the empty ones too low, so the real gap may be much wider than r²SCAN's, as it was by 1.5 to 2 eV in our tests of three dioxides.", "The ground state's two gaps alone don't show whether spin–orbit coupling has inverted the bands.", "r²SCAN+rVV10 can choose the wrong magnetic order, or give one to a crystal that really has none."], "caution": "The crystal's structure or ground state is in some doubt; see the notes after the results.", "structure": {"cell": {"a": 10.439, "c": 9.413}, "sites": [["Fr", "3a", 0, 0, 0], ["Am", "3b", 0, 0, 0.5], ["Br", "18h", 0.1215, 0.8785, 0.6664]], "relaxed_in": "r²SCAN+rVV10", "starting_structure": "a guess, made by putting other elements into another crystal's structure, with its cell estimated from like compounds, by learned potentials and a fit to DFT's volumes"}, "values": {"mean_charges_e": {"Fr": 0.87, "Am": 1.9, "Br": -0.46}, "mean_basin_volumes_Å3": {"Fr": 41.2, "Am": 18.2, "Br": 39.3}}, "ground_state": {"method": "r²SCAN+rVV10", "program": "our DFT code", "energy_above_hull_meV_per_atom": 134, "magnetic_order": "antiferromagnetic"}, "notes_on_the_results": {"notes": ["The remaining notes are on the crystal's structure and ground state.", "In its magnetic order, a distortion strains the crystal by up to 0.8% and shifts atoms by up to 0.04 Å, which is averaged out in the structure that is given."]}, "run_times": {"this_property": ["Our DFT code, r²SCAN+rVV10 single point with Bader charges (16 atoms, 72 k-points, spin-polarised): 70 s on 16 vCPUs (Intel Xeon)."]}}